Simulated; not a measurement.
{"formula": "FeB2O4", "space_group": "P-1", "property": "band gap and magnetic moments under pressure", "method": {"name": "r²SCAN+U (U = 2.5 eV on Fe), from cells of slightly less and more volume with the shape and atoms relaxed, at 0 K", "program": "dft", "known_error": "In our tests of r²SCAN on nine mostly stiff crystals without moments, the gap's dE/d ln V was on average 1.0 eV from the measured one and its dE/dP 7 meV per GPa, though a soft crystal's error per GPa can be many times that, and those tests say nothing of a magnet's slopes."}, "notes": ["The remaining notes are on the crystal's structure and ground state.", "In our tests on oxides, the gap in r²SCAN with a U missed measured ones by 0.5 eV on average, and was about as often too wide as too narrow.", "r²SCAN+U can choose the wrong magnetic order, or give one to a crystal that really has none.", "With a U, an order of the d orbitals can distort a crystal far more than it really does."], "caution": "The crystal's structure or ground state is in some doubt; see the notes after the results.", "structure": {"cell": {"a": 4.434, "b": 5.5, "c": 5.569, "alpha": 61.46, "beta": 74.77, "gamma": 74.45}, "sites": [["Fe", "2i", 0.245, 0.3428, 0.1626], ["B", "2i", 0.1225, 0.0789, 0.797], ["B", "2i", 0.379, 0.7047, 0.4184], ["O", "2i", 0.0211, 0.7976, 0.9957], ["O", "2i", 0.038, 0.7773, 0.4403], ["O", "2i", 0.4626, 0.0532, 0.728], ["O", "2i", 0.4785, 0.5084, 0.6975]], "relaxed_in": "r²SCAN+U (U = 2.5 eV on Fe)", "starting_structure": "a calculated one from the Materials Project"}, "values": {"gap_slope_with_pressure_meV_per_GPa": -11.3, "gap_slope_with_log_volume_eV": 1.89, "least_direct_gap_slope_with_log_volume_eV": 2.42, "log_moment_slope_with_log_volume": 0.05, "hydrostatic_bulk_modulus_GPa": 167}, "ground_state": {"method": "r²SCAN+U", "program": "dft", "energy_above_hull_meV_per_atom": 17, "band_gap_eV": 3.29, "magnetic_order": "antiferromagnetic"}, "notes_on_the_results": {"notes": ["With 2% less and more volume (steps of 0.02 in ln V), and the shape and atoms relaxed, in the same magnetic order, the pressure changes by +3.68 and −2.99 GPa, which is a bulk modulus of 167 GPa. Each 1% of volume changes a by 0.13%, b by 0.31% and c by 0.33%, and the angles too.", "The r²SCAN+U gap changes by −39 meV when squeezed and by +37 meV when stretched, so dE/d ln V is 1.89 eV and dE/dP is −11.3 meV per GPa.", "The least direct gap changes by −46 meV when squeezed and by +51 meV when stretched, so its dE/d ln V is 2.42 eV and its dE/dP is −14.5 meV per GPa.", "The integral of the spin density's size, which is 0.56 μB per atom, changes by −0.09% when squeezed and by +0.11% when stretched, so d ln m/d ln V is 0.05.", "The remaining notes are on the crystal's structure and ground state.", "The crystal's relaxation began in space group C2/c with 14 atoms in the primitive cell, and didn't keep that symmetry.", "Against the structure on which the magnetic orders were first compared, the lowest one's relaxation strains the crystal by up to 1.3% and shifts atoms by up to 0.05 Å."]}, "run_times": {"this_property": ["r²SCAN+U relaxation in a fixed cell, 11 runs (28 atoms, 210 k-points, spin-polarised): from 62 s (1 step) to 3.0 min (5 steps) on 16 vCPUs (AMD EPYC), summing to 22 min.", "r²SCAN+U single point with band energies, 3 runs (28 atoms, 210 k-points, spin-polarised): from 34 s (bands at 97 k-points) to 51 s (bands at 96 k-points) on 16 vCPUs (AMD EPYC), summing to 2.0 min.", "Together these used 6.4 vCPU-hours."]}}